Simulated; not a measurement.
{"material": "amorphous Ga₂Zr₂O₇ on GaN", "family": "amorphous insulators on GaN and silicon carbide", "design": {"channel": "GaN", "host": "Zr", "guest": "Ga", "share": 0.5, "nitrogen": 0}, "what": "one cell of amorphous Ga₂Zr₂O₇", "formula": "Ga20Zr20O70", "method": "Quenched from the melt with the learned potential PET-MAD, which also gave the vibrations, and relaxed with its cell in r²SCAN (our DFT code). The gap with vibrations is from one snapshot, so its difference from the gap at rest is noisy. A gap is at Γ. It passes over one filled level for every 20 anions, and up to as many empty ones that are spread over fewer than ten atoms. The optical permittivity is from r²SCAN in VASP.", "check_against_measurements": {"summary": "Barriers for holes were compared with 18 photoemission values from three groups, mostly of simple oxides on GaN. A change of insulator within one group's values was 0.63 eV off, against 1.03 eV for predicting no change, but among the metal oxides alone it was hardly better than predicting no change. Barriers for electrons failed the same check (1.6 eV off, no better than no change), and oxynitrides, the interface's own dipole and the other properties are unchecked.", "properties": {"barrier for holes": {"bar": "missed, with an error in a change of 0.63 eV, where 0.5 was allowed and predicting no change gives 1.03", "least_change_taken_as_resolved": "0.65 eV"}}, "failed": {"barrier for electrons": "an error in a change of 1.63 eV, against a bar of 0.50 and 1.60 for predicting no change"}}, "known_limit": "Against 12 measured cases on GaN and SiC, ten of this method's conduction edges were within about 0.8 eV, as often high as low. MgO's was about 3 eV too low, and that of an oxide of Al and Ti 1.5 eV too high. So a change in the barrier for electrons between insulators was no better than predicting none.", "caveats": ["By our own rule, a cell is partly crystallised if its cations' strongest Bragg peak is over half a perfect crystal's. Glassy ones have 0.15 to 0.4 of it, and some lie between.", "The hybrid's gaps of these glasses can miss those of real films by about 2 eV either way. Silica's is 9.9 eV against a measured 8.9 (Afanas'ev and Stesmans, 2000), and MgO's barriers on GaN are 2.3 eV for holes and 0.1 for electrons, against a measured 1.2 and 2.8 (Supardan and colleagues, 2019)."], "quench_ps": 13.8, "partly_crystallised": false, "density_g_cm3": 5.117, "optical_permittivity_zz": 4.055, "gap_ev": {"r2scan": 4.003, "hse06": 5.088, "dielectric_dependent_pbe0": 5.799, "dielectric_dependent_pbe0_with_vibrations": 5.631}, "cations": {"Ga": {"anions_around": 4.5, "median_bond_angstrom": 1.885}, "Zr": {"anions_around": 6.2, "median_bond_angstrom": 2.119}}, "largest_force_left_ev_angstrom": 0.028, "structure_from_learned_potential": {"lattice_angstrom": [[11.199, 0.0, 0.0], [0.0, 11.199, 0.0], [0.0, 0.0, 11.199]], "sites_fractional": [["Ga", 0.9519, 0.1092, 0.1134], ["O", 0.5757, 0.7763, 0.1496], ["O", 0.5947, 0.1086, 0.0757], ["Ga", 0.7716, 0.4195, 0.2791], ["O", 0.4509, 0.381, 0.7786], ["O", 0.5308, 0.3628, 0.0706], ["O", 0.4517, 0.5402, 0.981], ["Zr", 0.9926, 0.4712, 0.48], ["O", 0.5041, 0.0581, 0.5051], ["O", 0.0601, 0.1221, 0.5443], ["O", 0.7436, 0.2919, 0.1811], ["O", 0.0512, 0.4504, 0.0678], ["O", 0.8341, 0.719, 0.1771], ["O", 0.7606, 0.4526, 0.9027], ["Zr", 0.2694, 0.07, 0.0928], ["Ga", 0.0514, 0.0314, 0.8724], ["Zr", 0.5766, 0.8917, 0.4343], ["O", 0.9519, 0.6467, 0.9653], ["Ga", 0.9742, 0.5958, 0.1404], ["Zr", 0.3922, 0.7798, 0.1816], ["O", 0.3436, 0.6, 0.6971], ["Ga", 0.6825, 0.6772, 0.2311], ["Ga", 0.9783, 0.7767, 0.5198], ["O", 0.3082, 0.2051, 0.9572], ["Zr", 0.64, 0.7774, 0.7726], ["O", 0.2139, 0.5103, 0.864], ["O", 0.9939, 0.8792, 0.6541], ["O", 0.482, 0.7973, 0.8744], ["O", 0.9783, 0.3547, 0.8857], ["Zr", 0.3743, 0.649, 0.8682], ["Zr", 0.1279, 0.3708, 0.2252], ["O", 0.6507, 0.4993, 0.5785], ["O", 0.5974, 0.7877, 0.5905], ["O", 0.9838, 0.264, 0.1592], ["Ga", 0.5975, 0.9515, 0.1403], ["Ga", 0.1785, 0.1432, 0.6571], ["O", 0.7529, 0.729, 0.9054], ["Zr", 0.7159, 0.6478, 0.5148], ["O", 0.8391, 0.4934, 0.1434], ["O", 0.5017, 0.242, 0.2989], ["O", 0.2503, 0.9407, 0.9576], ["Zr", 0.5794, 0.4355, 0.8978], ["Ga", 0.4088, 0.463, 0.1223], ["O", 0.2952, 0.7236, 0.0297], ["O", 0.4976, 0.0413, 0.8544], ["Ga", 0.1221, 0.8071, 0.2645], ["Ga", 0.3701, 0.0027, 0.5834], ["Zr", 0.4277, 0.2062, 0.8253], ["Zr", 0.8578, 0.5888, 0.828], ["O", 0.6108, 0.2453, 0.8664], ["Ga", 0.9809, 0.2757, 0.7437], ["O", 0.9354, 0.1142, 0.7724], ["O", 0.8997, 0.9624, 0.1621], ["Zr", 0.8631, 0.8165, 0.0298], ["Zr", 0.8597, 0.9973, 0.6429], ["Ga", 0.1734, 0.8646, 0.6658], ["O", 0.8226, 0.8747, 0.5034], ["Zr", 0.1646, 0.3652, 0.9373], ["O", 0.2102, 0.1822, 0.2237], ["O", 0.8206, 0.1004, 0.4963], ["O", 0.0121, 0.857, 0.3749], ["O", 0.7257, 0.9592, 0.7621], ["O", 0.901, 0.6314, 0.4833], ["O", 0.1962, 0.9537, 0.2305], ["O", 0.6786, 0.7591, 0.3731], ["O", 0.346, 0.1417, 0.6766], ["O", 0.2846, 0.1862, 0.4529], ["O", 0.7778, 0.6828, 0.6892], ["O", 0.1886, 0.7455, 0.8118], ["O", 0.0615, 0.7491, 0.1225], ["O", 0.0367, 0.5232, 0.2943], ["O", 0.673, 0.9812, 0.2936], ["Zr", 0.1566, 0.0774, 0.3749], ["O", 0.6837, 0.5441, 0.3292], ["O", 0.7134, 0.9294, 0.0142], ["Zr", 0.4783, 0.4992, 0.6177], ["Zr", 0.1599, 0.5903, 0.6962], ["O", 0.8636, 0.3647, 0.4], ["O", 0.263, 0.3947, 0.0951], ["O", 0.8347, 0.163, 0.9951], ["O", 0.2776, 0.4361, 0.3286], ["O", 0.0892, 0.3126, 0.4027], ["O", 0.1608, 0.011, 0.7546], ["O", 0.2509, 0.7118, 0.2938], ["O", 0.5595, 0.594, 0.788], ["O", 0.1484, 0.2696, 0.7604], ["O", 0.0889, 0.1064, 0.0144], ["O", 0.2276, 0.9635, 0.512], ["Ga", 0.3791, 0.9258, 0.8537], ["Ga", 0.2533, 0.3529, 0.4697], ["O", 0.4365, 0.5924, 0.2174], ["O", 0.9859, 0.5467, 0.7054], ["O", 0.4171, 0.3475, 0.5311], ["O", 0.4387, 0.8484, 0.3502], ["Ga", 0.1491, 0.7929, 0.9715], ["O", 0.935, 0.3293, 0.6004], ["Ga", 0.9378, 0.2205, 0.4634], ["Ga", 0.4538, 0.2086, 0.4439], ["Zr", 0.8745, 0.351, 0.0395], ["Ga", 0.5901, 0.2418, 0.1678], ["O", 0.9772, 0.1045, 0.33], ["O", 0.167, 0.4679, 0.5562], ["O", 0.4354, 0.5978, 0.4803], ["O", 0.0048, 0.8849, 0.9303], ["Ga", 0.3406, 0.586, 0.355], ["O", 0.3491, 0.8842, 0.6945], ["O", 0.1339, 0.7247, 0.5731], ["Zr", 0.6874, 0.0842, 0.9175], ["Zr", 0.8528, 0.9705, 0.3455], ["O", 0.4222, 0.9591, 0.1263]]}, "structure_after_r2scan": {"lattice_angstrom": [[11.219, 0.029, -0.081], [0.029, 11.239, 0.003], [-0.081, 0.003, 11.167]], "sites_fractional": [["Ga", 0.9519, 0.1082, 0.1106], ["O", 0.5741, 0.7748, 0.1492], ["O", 0.5933, 0.1064, 0.0789], ["Ga", 0.7704, 0.4178, 0.276], ["O", 0.4507, 0.3809, 0.781], ["O", 0.5273, 0.3601, 0.073], ["O", 0.4558, 0.5424, 0.9849], ["Zr", 0.9942, 0.4705, 0.4711], ["O", 0.5056, 0.0584, 0.5074], ["O", 0.069, 0.1294, 0.5414], ["O", 0.7443, 0.2933, 0.1735], ["O", 0.0513, 0.4491, 0.068], ["O", 0.8334, 0.7198, 0.1786], ["O", 0.7594, 0.4519, 0.9049], ["Zr", 0.2666, 0.0687, 0.0904], ["Ga", 0.0491, 0.0274, 0.8702], ["Zr", 0.5807, 0.8931, 0.4373], ["O", 0.9493, 0.6447, 0.9691], ["Ga", 0.9747, 0.5956, 0.1407], ["Zr", 0.3927, 0.7804, 0.1841], ["O", 0.3419, 0.5983, 0.6995], ["Ga", 0.6832, 0.6772, 0.2316], ["Ga", 0.9753, 0.7746, 0.5194], ["O", 0.3057, 0.2051, 0.957], ["Zr", 0.6373, 0.7757, 0.7734], ["O", 0.2142, 0.5106, 0.865], ["O", 0.993, 0.881, 0.6502], ["O", 0.479, 0.7977, 0.8716], ["O", 0.9766, 0.3536, 0.885], ["Zr", 0.3742, 0.649, 0.8707], ["Zr", 0.1317, 0.3684, 0.2223], ["O", 0.6499, 0.4983, 0.5797], ["O", 0.597, 0.7869, 0.5918], ["O", 0.9866, 0.2616, 0.1565], ["Ga", 0.5963, 0.9489, 0.1407], ["Ga", 0.1772, 0.1444, 0.6634], ["O", 0.7534, 0.7301, 0.9055], ["Zr", 0.715, 0.6447, 0.5154], ["O", 0.8408, 0.4928, 0.1437], ["O", 0.5275, 0.2535, 0.3125], ["O", 0.2489, 0.9388, 0.9562], ["Zr", 0.579, 0.4331, 0.9022], ["Ga", 0.4098, 0.4652, 0.1246], ["O", 0.295, 0.7226, 0.0308], ["O", 0.4933, 0.0417, 0.8555], ["Ga", 0.1216, 0.8108, 0.2656], ["Ga", 0.3684, 0.0055, 0.5787], ["Zr", 0.4247, 0.2067, 0.8264], ["Zr", 0.8558, 0.5879, 0.8295], ["O", 0.6075, 0.2436, 0.8707], ["Ga", 0.979, 0.2761, 0.7424], ["O", 0.9364, 0.1131, 0.767], ["O", 0.9012, 0.9628, 0.1618], ["Zr", 0.8634, 0.8158, 0.0311], ["Zr", 0.8538, 0.9942, 0.6437], ["Ga", 0.1737, 0.8662, 0.6596], ["O", 0.817, 0.8754, 0.502], ["Zr", 0.1644, 0.3665, 0.9366], ["O", 0.2125, 0.1856, 0.2176], ["O", 0.8237, 0.0996, 0.4981], ["O", 0.006, 0.8514, 0.373], ["O", 0.7222, 0.9595, 0.7643], ["O", 0.9, 0.6289, 0.4849], ["O", 0.1911, 0.958, 0.2309], ["O", 0.6738, 0.7553, 0.3747], ["O", 0.3435, 0.1425, 0.6751], ["O", 0.2941, 0.1878, 0.443], ["O", 0.7768, 0.6829, 0.6898], ["O", 0.1897, 0.7453, 0.811], ["O", 0.0618, 0.75, 0.123], ["O", 0.0382, 0.5235, 0.2939], ["O", 0.6748, 0.9782, 0.2936], ["Zr", 0.1587, 0.0854, 0.3737], ["O", 0.6858, 0.5428, 0.3282], ["O", 0.7115, 0.9281, 0.0157], ["Zr", 0.4782, 0.5001, 0.6208], ["Zr", 0.1588, 0.5909, 0.6966], ["O", 0.868, 0.3611, 0.3937], ["O", 0.2646, 0.398, 0.0945], ["O", 0.834, 0.1609, 0.9921], ["O", 0.2787, 0.4377, 0.3292], ["O", 0.0949, 0.3105, 0.3991], ["O", 0.1596, 0.0092, 0.754], ["O", 0.2519, 0.7161, 0.2951], ["O", 0.5587, 0.593, 0.7902], ["O", 0.1472, 0.2706, 0.764], ["O", 0.0875, 0.1019, 0.0124], ["O", 0.2264, 0.9647, 0.506], ["Ga", 0.3763, 0.9258, 0.8512], ["Ga", 0.2556, 0.3529, 0.4702], ["O", 0.4357, 0.594, 0.2207], ["O", 0.9872, 0.5492, 0.7137], ["O", 0.4173, 0.3481, 0.5352], ["O", 0.4419, 0.8532, 0.3507], ["Ga", 0.1492, 0.7922, 0.9707], ["O", 0.9374, 0.3306, 0.5974], ["Ga", 0.9391, 0.2193, 0.4643], ["Ga", 0.4602, 0.2114, 0.4466], ["Zr", 0.8754, 0.3502, 0.039], ["Ga", 0.5915, 0.2399, 0.1689], ["O", 0.9772, 0.105, 0.3307], ["O", 0.1649, 0.4677, 0.555], ["O", 0.4347, 0.5983, 0.4829], ["O", 0.0026, 0.882, 0.9284], ["Ga", 0.3388, 0.5878, 0.3566], ["O", 0.3473, 0.8871, 0.6903], ["O", 0.1323, 0.7248, 0.5717], ["Zr", 0.6845, 0.082, 0.9188], ["Zr", 0.8547, 0.9705, 0.3447], ["O", 0.4201, 0.9577, 0.1264]]}, "run_times": ["r²SCAN and HSE06 on the channel's crystal in our DFT code (4 atoms): 11 s on 16 vCPUs (Intel Xeon).", "melt, quench and vibrations of the glass with PET-MAD, 6 runs (110 atoms): 1,661 to 1,994 s each on 4 vCPUs (AMD EPYC).", "r²SCAN relaxation of the glass in our DFT code, 6 runs (110 atoms): 145 to 671 s each on 16 vCPUs (AMD EPYC, Intel Xeon).", "levels of the glass in our DFT code, once with HSE06 and twice with dielectric-dependent PBE0, 6 runs (110 atoms): 253 to 833 s each on 16 vCPUs (AMD EPYC, Intel Xeon).", "melt and quench of the insulator on the channel with PET-MAD, 10 runs (287 atoms): 957 to 2,162 s each on 16 vCPUs (AMD EPYC).", "r²SCAN relaxation of the stack in our DFT code, 10 runs (377 atoms): 324 to 609 s each on 16 vCPUs (AMD EPYC, Intel Xeon)."]}